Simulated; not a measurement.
{"formula": "Ga8SbAs7", "space_group": "F-43m", "property": "surface energy and band edges", "of": {"face": "(1 0 0)", "terminations": ["half a plane of Ga, with 4 As at 1.41 Å beneath it as cut", "half a plane of Ga, with SbAs3 at 1.46 Å beneath it as cut"]}, "method": {"name": "r²SCAN on a slab, with HSE06 for the band edges that are marked so", "program": "dft", "known_error": "In our tests on ten faces, ionisation energies were on average 0.4 eV off in HSE06 and 0.8 in r²SCAN, and up to 1.1 and 1.7 too low (MgO), and seven faces' affinities 0.3 and 0.4 eV off on average, and up to 0.9 and 1.2; the surface energy is untested."}, "notes": ["The cut leaves half of one plane on each side, and a face that ends in a whole plane can have very different values.", "The cut breaks 10.7 Ga–As (2.45 to 2.48 Å) and 1.5 Ga–Sb (2.57 Å) bonds per nm², for the two new faces together.", "The slab's two sides differ, so its energy and stress are their means, and any pair of numbers is in the order of the terminations.", "The slab is bare and stoichiometric. A learned potential (PET-OMat) chose its cut and starting positions, from which r²SCAN relaxed it, with its middle held. A reconstruction may have been missed.", "The remaining notes are on the crystal's structure and ground state.", "With spin–orbit coupling a gap in r²SCAN is usually too narrow, so it needn't be nearer the real one than the gap without."], "caution": "Some of these results are doubtful; see the notes after them.", "values": {"mean_surface_energy_J_per_m2": 1.0, "ionisation_energy_eV": [4.39, 4.68], "electron_affinity_eV": [3.84, 4.14], "ionisation_energy_hse06_eV": [4.5, 4.84], "electron_affinity_hse06_eV": [3.59, 3.93], "mean_tensile_surface_stress_averaged_over_directions_N_per_m": 0.4, "outer_atoms_move_out_from_slab_middle_A": [{"Ga": {"least": -0.87, "greatest": 0.14}}, {"Ga": {"least": -1.3, "greatest": -1.18}}]}, "structure": {"cell": {"a": 11.455}, "sites": [["Ga", "16e", 0.1295, 0.1295, 0.1295], ["Ga", "16e", 0.6247, 0.6247, 0.6247], ["Sb", "4a", 0, 0, 0], ["As", "4b", 0.5, 0.5, 0.5], ["As", "24g", 0.0001, 0.25, 0.25]], "relaxed_in": "r²SCAN", "starting_structure": "an ordered model of a disordered alloy, made by putting other elements into a structure from the Materials Project or the Crystallography Open Database and relaxing it with the learned potential PET-OMat", "slab": {"atoms": 48, "thickness_A": 17.2, "surface_cell": {"a": 8.1, "b": 8.1, "gamma": 90.0}}}, "ground_state": {"method": "r²SCAN", "program": "dft", "energy_above_hull_meV_per_atom": 18, "magnetic_order": "none"}, "notes_on_the_results": {"notes": ["Relaxing forms new As–As bonds of 2.54 Å.", "It moves Ga atoms by up to 1.3 Å, so the values are of a face that has rearranged, and may no longer end as it was cut.", "The values leave out spin–orbit coupling, which takes the crystal's gap from 0.55 to 0.41 eV, and can move both band edges.", "Another cut of this face, which the learned potential puts about as low or lower, wasn't calculated to the end or failed a check.", "The remaining notes are on the crystal's structure and ground state.", "Without spin–orbit coupling, a narrow gap in r²SCAN of a compound of Sb, Te, Hg or Tl can be too wide as well as too narrow."]}, "run_times": {"this_property": ["The learned potential PET-OMat, first guess at the structure, which DFT may not use (16 atoms): 13 s on 4 vCPUs (AMD EPYC).", "The learned potential PET-OMat, screening and relaxations of candidate slabs, 5 runs (at most 128 atoms): from 61 s (1 face) to 2.0 min (7 faces) on 16 vCPUs, summing to 7.2 min.", "r²SCAN single point, 28 runs: from 17 s (48 atoms, 4 k-points, cell with vacuum) to 7.2 min (96 atoms, 28 k-points, cell with vacuum) on 16 vCPUs, summing to 65 min.", "r²SCAN single point, 5 runs: from 36 s (32 atoms, 4 k-points, cell with vacuum) to 80 s (32 atoms, 40 k-points) on 4 vCPUs (AMD EPYC), summing to 4.1 min.", "r²SCAN single point (160 atoms, 16 k-points, cell with vacuum): 13 min on 32 vCPUs (Intel Xeon).", "r²SCAN relaxation in a fixed cell, 4 runs (cell with vacuum): from 50 s (48 atoms, 6 k-points, 5 steps) to 80 s (48 atoms, 9 k-points, 10 steps) on 16 vCPUs, summing to 4.4 min.", "r²SCAN single point with band energies, 2 runs (cell with vacuum): 97 s (48 atoms, 16 k-points, bands at 16 k-points) and 3.2 min (80 atoms, 12 k-points, bands at 14 k-points) on 16 vCPUs (AMD EPYC).", "r²SCAN single point with band energies (16 atoms, 4×4×4 k-mesh, bands at 1 k-point): 11 s on 4 vCPUs (AMD EPYC).", "HSE06 single point (16 atoms, 4×4×4 k-mesh): 40 s on 16 vCPUs (AMD EPYC).", "HSE06 single point, 2 runs (4 k-points, cell with vacuum): 16 min (32 atoms) and 41 min (48 atoms) on 16 vCPUs (AMD EPYC).", "Together these used 44 vCPU-hours.", "These runs were for 9 cuts of its faces together."]}}